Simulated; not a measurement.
{"formula": "La10Sn3P3", "space_group": "P-62m", "property": "relaxed structure and formation energy", "method": {"name": "r²SCAN", "program": "dft", "known_error": "On alloys and other crystals with few anions or none in our tests, it missed measured formation enthalpies by 0.05 eV per atom and volumes by 1.5% on average. Its competing phases and elements may have used any of our builds. Put on one zero, their energies agreed within 0.13 meV per atom in nine of ten, but about one magnetic run in fifty ended in another state."}, "notes": ["A learned potential took the relaxation's first steps, and DFT finished it. No distortion of lower symmetry was looked for, except any that an order of spins or orbitals brings, so the crystal may be unstable against one.", "The values with spin–orbit coupling rest on a further run, with no atom moved. All the others leave it out.", "The hull is built from a list of measured and predicted phases of these elements, in the same method. Most of those were relaxed by a learned potential and then loosely by DFT, which in a few left the potential's cell as it was.", "The states at the Fermi level are averaged over about 0.1 eV.", "A label such as La1 counts that element's sites, in the structure's order.", "The formation energy is relative to double hcp La, grey Sn and black P (measured enthalpies usually start from red P or else from white P, which lies higher).", "Our list of phases has no other structure of this formula, so none was compared.", "r²SCAN puts grey tin, the reference for Sn, about 0.1 eV per atom too far below white tin, the metal (against the real difference in Mehl et al., arXiv:2010.07168). So a metal's formation energy can be about 0.1 eV too high for each Sn atom, as our fit to measured intermetallics also finds, with a wide scatter. That changes its energy above the hull only where elemental Sn is a competing phase."], "values": {"formation_energy_eV_per_atom": -0.988, "energy_above_hull_meV_per_atom": 123, "cohesive_energy_eV_per_atom": 4.69, "band_gap_eV": 0.0, "states_at_fermi_level_per_eV_per_atom": 0.78, "unenhanced_sommerfeld_coefficient_mJ_per_K2_per_mol_of_atoms": 1.84, "density_g_per_cm3": 6.18, "volume_Å3_per_atom": 30.86, "magnetic_order": "none", "formation_energy_with_spin_orbit_eV_per_atom": -0.99, "band_gap_with_spin_orbit_eV": 0.0, "states_at_fermi_level_with_spin_orbit_per_eV_per_atom": 0.78, "dimensions_of_bonding": 3, "is_polar": false, "nearest_neighbours_Å": {"La–La": 2.99, "La–P": 3.03, "La–Sn": 3.16}, "neighbours": {"La1": "3 Sn (2 at 3.16 and 1 at 3.27 Å), 2 P at 3.54 Å and 10 La (4 at 3.96, 2 at 4.06 and 4 at 4.08 Å)", "La2": "3 P (2 at 3.03 and 1 at 3.48 Å, the nearest two 158° apart), 2 Sn at 3.60 Å and 10 La (4 at 3.83, 2 at 3.97 and 4 at 4.08 Å)", "La3": "8 La (1 at 2.99 and 7 at 3.73 to 3.96 Å), 3 P at 3.27 Å and 3 Sn at 3.40 Å", "Sn": "9 La at 3.16 to 3.60 Å", "P": "9 La at 3.03 to 3.54 Å"}, "lowest_mixture_of_other_formulas": [{"formula": "La7SnP5", "space_group": "Cmcm", "share_of_atoms": 0.487, "formation_energy_eV_per_atom": -1.594, "structure_is_by_analogy": true}, {"formula": "La3Sn", "space_group": "Pm-3m", "share_of_atoms": 0.338, "formation_energy_eV_per_atom": -0.556, "structure_is_from": "the Materials Project"}, {"formula": "La5Sn3", "space_group": "P6_3/mcm", "share_of_atoms": 0.175, "formation_energy_eV_per_atom": -0.832, "structure_is_from": "the Materials Project"}], "energy_above_that_mixture_meV_per_atom": 123}, "structure": {"cell": {"a": 9.209, "c": 6.724}, "sites": [["La", "3f", 0.2547, 0, 0], ["La", "3g", 0.7513, 0, 0.5], ["La", "4h", "1/3", "2/3", 0.2776], ["Sn", "3f", 0.6102, 0, 0], ["P", "3g", 0.3734, 0, 0.5]], "relaxed_in": "r²SCAN", "before_relaxation": {"source": "a guess, made by putting other elements into a known structure and scaling its cell", "space_group": "P-62m", "cell": {"a": 9.272, "c": 6.509}, "sites": [["La", "3f", 0.2561, 0, 0], ["La", "3g", 0.7457, 0, 0.5], ["La", "4h", "1/3", "2/3", 0.2553], ["Sn", "3f", 0.6152, 0, 0], ["P", "3g", 0.3831, 0, 0.5]]}}, "notes_on_the_results": {"notes": ["Through its 2 P, La1 shares corners with 16 La (La–P–La 71 to 144°). Through its 3 P, La2 shares edges with 4 La, and corners with 16 La (La–P–La 76 to 143°). Through its 3 P, La3 shares a face with 1 La, edges with 3 La, and corners with 15 La (La–P–La 71 to 143°). That count leaves out Sn.", "No lower state came from starting with parallel or opposed spins. The relaxation ended with a net 0.44 μB in its cell of 16 atoms, which counts as only a trace, so the final run had no spin."]}, "run_times": {"relaxation_and_ground_state": ["The learned potential PET-MAD, first guess at the structure, which DFT may not use (16 atoms): 13 s on 4 vCPUs (AMD EPYC).", "r²SCAN single point, 2 runs (16 atoms): 35 s (150 k-points, light settings) and 91 s (36 k-points, spin-polarised) on 4 vCPUs (AMD EPYC).", "r²SCAN single point, 10 runs (16 atoms): from 18 s (288 k-points) to 2.2 min (150 k-points, spin-polarised, light settings) on 16 vCPUs (AMD EPYC), summing to 8.2 min.", "r²SCAN relaxation (16 atoms, 96 k-points, spin-polarised, 7 steps): 2.2 min on 16 vCPUs (AMD EPYC).", "r²SCAN single point with band energies (16 atoms, 150 k-points, bands at 68 k-points): 35 s on 16 vCPUs (AMD EPYC).", "r²SCAN single point with density of states (16 atoms, 80 k-points, 640-point k-mesh for the density of states): 27 s on 16 vCPUs (AMD EPYC).", "r²SCAN+SOC single point with density of states (16 atoms, 80 k-points, 640-point k-mesh for the density of states): 1.7 min on 16 vCPUs (AMD EPYC).", "Together these used 3.7 vCPU-hours."]}}